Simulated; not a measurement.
{"formula": "ZnGaPS", "space_group": "R3m", "property": "elastic stiffness", "method": {"name": "r²SCAN, from the stresses under strains of about 1% with the atoms relaxed, at 0 K", "program": "dft", "known_error": "In our tests of r²SCAN on semiconductors and insulators without moments, the bulk modulus was typically 6% from the measured one (167 crystals), and the shear modulus 4%, mostly too high (57)."}, "notes": ["The constants are the independent ones, in Voigt's notation, with x along a and y in the plane of a and b.", "The first three moduli are a polycrystal's, as Hill's means of Reuss's and Voigt's bounds, and they give the sound speeds and the Debye temperature. The hydrostatic bulk modulus is a single crystal's, in the limit of zero pressure. The minimum conductivity is Cahill's estimate of what vibrations alone would carry in the same solid fully disordered, at high temperature, and isn't the crystal's.", "An elastically stable crystal can still have unstable vibrations.", "The remaining notes are on the crystal's structure and ground state.", "The gap in r²SCAN is typically 20 to 30% too narrow, by our tests."], "values": {"bulk_modulus_GPa": 82.1, "shear_modulus_GPa": 46.7, "young_modulus_GPa": 118, "poisson_ratio": 0.26, "elastically_stable": true, "elastic_constants_GPa": {"C11": 155, "C12": 50.5, "C13": 40.9, "C33": 164, "C44": 40.2, "C14": -14.2}, "density_g_per_cm3": 4.12, "hydrostatic_bulk_modulus_GPa": 82.1, "bulk_modulus_bounds_GPa": [82.1, 82.1], "shear_modulus_bounds_GPa": [44.0, 49.4], "universal_anisotropy_index": 0.61, "bulk_over_shear_modulus": 1.76, "young_moduli_along_x_y_z_GPa": [125, 125, 148], "linear_compressibilities_along_x_y_z_per_TPa": [4.05, 4.05, 4.07], "longitudinal_sound_speed_km_per_s": 5.92, "transverse_sound_speed_km_per_s": 3.37, "mean_sound_speed_km_per_s": 3.74, "debye_temperature_K": 411, "minimum_lattice_thermal_conductivity_W_per_m_K": 0.96}, "structure": {"cell": {"a": 3.834, "c": 18.836}, "sites": [["Zn", "3a", 0, 0, 0], ["Ga", "3a", 0, 0, 0.4972], ["P", "3a", 0, 0, 0.1242], ["S", "3a", 0, 0, 0.6218]], "relaxed_in": "r²SCAN", "starting_structure": "a calculated one from the Materials Project"}, "ground_state": {"method": "r²SCAN", "program": "dft", "energy_above_hull_meV_per_atom": 25, "magnetic_order": "none"}, "run_times": {"this_property": ["r²SCAN relaxation in a fixed cell for the elastic constants, 4 runs (4 atoms, 256 k-points, 4 steps): 10 s each on 4 vCPUs (AMD EPYC), summing to 40 s."]}}